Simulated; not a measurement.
{"material": "Fm-3m Pt(111) on Pm-3m Po(100)", "family": "joints between two conductors", "design": {"substrate": "Po", "film": "Pt", "fit": 1}, "method": "One abrupt interface between two stoichiometric slabs in vacuum, at 0 K, with the film strained to the substrate. Indices are on the axes of each space group's standard setting. Each crystal was relaxed beforehand in r²SCAN+rVV10 in VASP. The learned potential PET-MAD ranked its faces and endings, and with D3 chose the arrangement, and but for magnetic metals and some other magnets set the film's thinning and inner displacements and each slab's far face, which DFT holds as they are. r²SCAN+rVV10 in our DFT code (PAW, 480 eV, dipole correction) relaxed up to 6 Å on each side of the interface, and the same atoms of each slab alone, for up to three pairs of endings. The values are those of the pair with the highest work of separation less the cost of its two cuts, which is the potential's less what the bare slabs gain in DFT.", "check_against_measurements": {"summary": "The works were compared with published values for 30 pairs. The 6 pairs of solid elements, whose values rest on estimated surface energies, were 0.27 J/m² off (root mean square), but the 24 of a metal on a carbide, nitride or boride, mostly measured as liquid drops and then raised by 28% (the median by which the solid metals' calculated surface energies exceed their liquids' measured surface tensions), were 1.3 J/m² too high on average, and their differences hardly beat predicting none (1.15 against 1.26 J/m²). The work functions of 41 faces, nearly all of elements, were 0.31 eV off, and 0.11 eV too low on average. Works between other compounds, and the distance, are unchecked. About a fifth of the library was added after this comparison: most of its magnets, ordered alloys and semimetals, every crystal of over 24 atoms, and those with Pr, Nd or a noble gas.", "properties": {"work of separation": {"bar": "missed, with an error in a change of 1.18 J/m², against a bar of 0.45 and 1.44 for predicting no change", "least_change_taken_as_resolved": "1.45 J/m²"}, "contact potential": {"bar": "missed, with an error in a change of 0.41 eV, against a bar of 0.30 and 0.82 for predicting no change", "least_change_taken_as_resolved": "0.45 eV"}}}, "warnings": ["Nothing tests whether the two crystals would react, or whether this interface could be grown. Other faces, endings or oxygen contents can give very different values."], "caution": "Some of these results are doubtful; see the notes after them.", "substrate": {"formula": "Po", "space_group": "Pm-3m", "lattice_lengths_A": [3.315, 3.315, 3.315], "face": "(100)", "cells_in_the_ending": 1, "outer_planes_before_relaxing": "Po, Po at 3.3 Å", "bare_work_function_eV": 4.63}, "film": {"formula": "Pt", "space_group": "Fm-3m", "lattice_lengths_A": [3.935, 3.935, 3.935], "face": "(111)", "cells_in_the_ending": 1, "outer_planes_before_relaxing": "Pt, Pt at 2.3 Å", "note": "The lattice lengths are the unstrained crystal's, and the bare levels the strained film's.", "bare_work_function_eV": 5.86}, "fit": "5 cells of Pt(111) on 3 of Po(100), with [1-21] along [011], in 33.0 Å² and 42 atoms; the film is strained by +1.1% and −2.7% in the plane and +1.3% along its normal", "values": {"work_of_separation_J_per_m2": 2.11, "shortest_distance_across_A": 2.71, "contact_potential_eV": 1.23}, "standard_errors": {}, "definitions": {"work_of_separation_J_per_m2": "The energy to part the interface into two relaxed slabs, with the film still strained.", "shortest_distance_across_A": "The shortest distance between an atom of the substrate and one of the film.", "contact_potential_eV": "The film's work function less the substrate's, on the bare faces that join."}, "search": ["the learned potential PET-MAD, with D3's dispersion, relaxed 32 placings, and has a work of separation of 2.18 J/m² for this one"], "other_endings": [], "bonding": "shortest distance across 2.71 Å (Pt–Po, the film's atom first); contacts within 1.17 times their covalent radii and 0.7 Å of both atoms' shortest: Pt–Po 21.2 per nm² at 2.71–2.89 Å", "structure": {"cell_A": [[3.315, 3.315, 0.0], [-6.63, 3.315, 0.0], [0.0, 0.0, 38.4]], "symbols": "Po Po Po Po Po Po Po Po Po Po Po Po Pt Pt Pt Pt Pt Pt Pt Pt Pt Pt Pt Pt Pt Pt Pt Pt Pt Pt Pt Pt Pt Pt Pt Pt Pt Pt Pt Pt Pt Pt", "substrate_atoms": 12, "positions_from_the_learned_potential_A": [[-3.33, 3.28, 7.32], [-3.31, 3.3, 10.76], [-3.26, 3.36, 13.85], [-1.94, 4.63, 17.16], [-3.33, 6.59, 7.32], [-3.31, 6.61, 10.76], [-3.32, 6.62, 13.85], [-5.07, 4.78, 17.28], [-0.01, 3.28, 7.32], [0.0, 3.3, 10.76], [0.09, 3.38, 13.85], [-1.91, 1.29, 17.17], [-3.31, 2.55, 31.08], [-1.77, 2.1, 28.76], [-4.87, 2.98, 26.49], [-3.36, 2.51, 24.2], [-1.82, 2.05, 21.9], [0.36, 4.25, 19.63], [-5.3, 4.54, 31.08], [-3.76, 4.09, 28.76], [-0.23, 1.65, 26.49], [-5.34, 4.51, 24.2], [-3.83, 4.02, 21.92], [-4.92, 2.91, 19.46], [-2.65, 5.2, 31.08], [-1.11, 4.75, 28.76], [-4.21, 5.63, 26.49], [-2.69, 5.17, 24.21], [-1.17, 4.72, 21.9], [-2.28, 3.59, 19.63], [-0.66, 3.21, 31.08], [0.88, 2.76, 28.76], [-2.22, 3.64, 26.49], [-0.7, 3.17, 24.2], [0.8, 2.71, 21.92], [-0.31, 1.62, 19.46], [1.99, 3.87, 31.08], [-6.41, 3.43, 28.76], [0.43, 4.3, 26.49], [1.95, 3.84, 24.21], [-6.47, 3.38, 21.9], [-4.26, 5.6, 19.7]], "relaxed_positions_A": [[-3.33, 3.28, 7.32], [-3.31, 3.3, 10.76], [-3.32, 3.32, 13.9], [-1.9, 4.68, 17.13], [-3.33, 6.59, 7.32], [-3.31, 6.61, 10.76], [-3.39, 6.52, 13.92], [-5.07, 4.81, 17.27], [-0.01, 3.28, 7.32], [0.0, 3.3, 10.76], [0.01, 3.33, 13.89], [-1.87, 1.34, 17.11], [-3.27, 2.52, 31.06], [-1.73, 2.07, 28.74], [-4.83, 2.95, 26.47], [-3.32, 2.5, 24.2], [-1.81, 2.08, 21.9], [0.36, 4.3, 19.6], [-5.26, 4.51, 31.06], [-3.72, 4.06, 28.74], [-0.19, 1.62, 26.47], [-5.31, 4.49, 24.2], [-3.82, 4.04, 21.93], [-4.93, 2.95, 19.46], [-2.61, 5.17, 31.06], [-1.06, 4.72, 28.74], [-4.16, 5.6, 26.47], [-2.66, 5.16, 24.2], [-1.15, 4.74, 21.91], [-2.29, 3.64, 19.63], [-0.62, 3.18, 31.06], [0.93, 2.73, 28.74], [-2.18, 3.61, 26.47], [-0.67, 3.17, 24.2], [0.8, 2.73, 21.92], [-0.32, 1.66, 19.46], [2.04, 3.84, 31.06], [-6.37, 3.4, 28.74], [0.48, 4.27, 26.47], [1.98, 3.83, 24.2], [-6.47, 3.39, 21.91], [-4.27, 5.64, 19.72]], "largest_force_eV_per_A": 0.018}, "notes_on_the_results": {"warnings": ["The joined cell has rearranged, moving an atom of Po in Po by 2.2 Å, and another search could end elsewhere."]}, "run_times": ["structure search with the learned potential PET-MAD and D3 (42 atoms): 65 s on 16 vCPUs (Intel Xeon).", "r²SCAN+rVV10 relaxation of a slab in our DFT code, 2 runs (12 to 42 atoms): 62 to 402 s each on 16 vCPUs (Intel Xeon).", "r²SCAN+rVV10 single point of a slab in our DFT code, 2 runs (12 to 42 atoms): 35 to 403 s each on 16 vCPUs (AMD EPYC, Intel Xeon).", "r²SCAN+rVV10 relaxation of a slab in our DFT code (30 atoms): 41 s on 16 vCPUs (Intel Xeon).", "r²SCAN+rVV10 single point of a slab in our DFT code (30 atoms): 73 s on 16 vCPUs (Intel Xeon)."]}